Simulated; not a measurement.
{"formula": "Ba3TaP4", "space_group": "Pnma", "property": "Bader charges", "method": {"name": "r²SCAN+rVV10, with Bader's analysis of the density", "program": "our DFT code", "known_error": "In our tests on over 100 crystals, our DFT code's and VASP's mean charges of an element differed by 0.01 e in the median, and by about 0.3 e at most, in perchlorates, where our DFT code's match a calculation with all the electrons."}, "notes": ["Sites are numbered by element in the order of the structure's list, and are given only where an element's atoms differ by 0.05 e or more.", "A Bader charge is not an oxidation state: in a salt it's usually smaller, and in an alloy it also counts how the atoms share the space.", "Our own script averages the atoms' charges, and gives any maximum of the density on a bond between two like atoms of a non-metal or metalloid to those atoms.", "Electrons between the atoms, as in an electride, count as an atom's unless the density has a maximum there.", "The values leave out spin–orbit coupling."], "values": {"mean_charges_e": {"Ba": 1.33, "Ta": 1.43, "P": -1.36}, "charges_of_unlike_sites_e": {"P1": -1.57, "P2": -1.43, "P3": -1.22}, "mean_basin_volumes_Å3": {"Ba": 27.9, "Ta": 17.4, "P": 32.4}}, "structure": {"cell": {"a": 8.869, "b": 10.613, "c": 9.811}, "sites": [["Ba", "4c", 0.1547, 0.25, 0.0816], ["Ba", "8d", 0.0476, 0.5449, 0.3088], ["Ta", "4c", 0.2555, 0.25, 0.5253], ["P", "4c", 0.0183, 0.25, 0.4156], ["P", "4c", 0.2035, 0.25, 0.7581], ["P", "8d", 0.1292, 0.5465, 0.9841]], "relaxed_in": "r²SCAN+rVV10", "starting_structure": "a calculated one from the Alexandria database"}, "ground_state": {"method": "r²SCAN+rVV10", "program": "our DFT code", "energy_above_hull_meV_per_atom": 47, "magnetic_order": "none"}, "run_times": {"this_property": ["Our DFT code, r²SCAN+rVV10 single point with Bader charges (32 atoms, 120 k-points): 57 s on 16 vCPUs (AMD EPYC)."]}}